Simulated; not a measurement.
{"formula": "MoSe2", "space_group": "R3m", "property": "doping limits", "method": {"name": "r²SCAN+rVV10 supercells of the charged native defects, at one k-point, corrected for their size, and set against HSE06's band edges", "program": "VASP 6.6.1, with our DFT code for the band edges and the permittivity, and pydefect 0.10.1 for the correction", "known_error": "Where two crystals' limits differed by 0.75 eV or more, the one with the lower value had reached the higher measured carrier density in 26 of 26 p-type pairs, mostly against three oxides, and 36 of 47 n-type ones, and in wide gaps the limits can be too hopeful by 0.7 eV or more."}, "notes": ["The limits are from vacancies of Mo and Se; interstitial Mo and Se; the antisites Se on Mo and Mo on Se. Net charges are in brackets, with any spin. With its electrons paired, each is taken at its usual charges, or, if it has none, at growing charges of both signs, up to one that is too great for it, and beyond 4 only as far as its ions' full charges lead. Unpaired electrons are tried where one of those states has a level for them. A listed state needn't be the defect's stable one anywhere in the gap, and at a high charge may include carriers that the host traps beside it. The supercell has 48 atoms, and its images lie 10.1 Å apart. There, at one mean-value k-point, away from Γ, VASP relaxed 76 defect structures with PBEsol, and then, with r²SCAN+rVV10, each defect's best at each charge that it held. A relaxation stops, often at its first step in the second functional, once it is predicted to gain under 4 meV more in the first or 8 meV in the second, and that gain is counted. One that runs out of steps may have up to 50 meV left. The size correction (after Kumagai and Oba) uses a static permittivity of 6.9 to 16.4 by axis.", "A limit is the Fermi level at which the first of these native defects costs nothing, and says nothing of whether a dopant dissolves or is shallow."], "caution": "The crystal's structure or ground state is in some doubt; see the notes after the results.", "values": {"host_band_gap_eV": 1.41, "p_type_limit_above_valence_band_eV": -1.38, "n_type_limit_below_conduction_band_eV": -0.78, "growth_for_these_limits": "the best for each doping"}, "structure": {"cell": {"a": 3.308, "c": 19.602}, "sites": [["Mo", "3a", 0, 0, 0], ["Se", "3a", 0, 0, 0.2489], ["Se", "3a", 0, 0, 0.4178]], "relaxed_in": "r²SCAN+rVV10", "starting_structure": "a calculated one from the Open Quantum Materials Database"}, "ground_state": {"method": "r²SCAN+rVV10", "program": "our DFT code", "energy_above_hull_meV_per_atom": 0, "magnetic_order": "none"}, "notes_on_the_results": {"notes": ["Aligned by the mean electrostatic potential, HSE06's valence-band top lies 0.22 eV below r²SCAN+rVV10's, and its conduction-band bottom 0.20 eV above r²SCAN+rVV10's, whose gap is 0.99 eV with the supercell's settings. The chemical potentials are bounded by the crystal's competing phases, calculated in our DFT code with r²SCAN+rVV10 at 0 K. Any lower form of its own formula is ignored.", "p-type limit: −1.38 eV, counted from the valence-band top into the gap, and so inside the band. Only with the Fermi level there would interstitial Mo (4+, spin 1) cost nothing. This is in the growth that favours p-type doping most, with chemical potentials, counted from the elements at 0 K, of −2.26 eV for Mo and 0.00 eV for Se, in equilibrium with elemental Se.", "In that growth, with the Fermi level at the valence-band top, the formation energies, in the order in which the donors would pin it, are 5.53 eV for interstitial Mo (4+, spin 1), 4.25 eV for Se on Mo (3+, spin 1/2), 4.68 eV for interstitial Mo (3+, spin 3/2), 3.42 eV for Se on Mo (2+, spin 1), 4.71 eV for interstitial Mo (2+, spin 1), 3.04 eV for Se on Mo (+, spin 1/2), 3.44 eV for the Se vacancy (+, spin 1/2), 6.90 eV for Mo on Se (2+), 5.10 eV for interstitial Mo (+, spin 1/2) and 6.72 eV for Mo on Se (+, spin 1/2). Where a defect costs more at a greater charge, by these energies it never takes that charge with the Fermi level in the gap. Interstitial Mo (4+, spin 1) has 6 Se at 2.49 to 2.60 Å.", "n-type limit: −0.78 eV, counted from the conduction-band bottom into the gap, and so inside the band. Only with the Fermi level there would the Se vacancy (3−, spin 1/2) and the Mo vacancy (5−, spin 1/2) cost nothing. This is in the growth that favours n-type doping most, with chemical potentials, counted from the elements at 0 K, of −1.01 eV for Mo and −0.62 eV for Se.", "In that growth, with the Fermi level at the conduction-band bottom, the formation energies, in the order in which the acceptors would pin it, are 2.35 eV for the Se vacancy (3−, spin 1/2), 3.92 eV for the Mo vacancy (5−, spin 1/2), 1.66 eV for the Se vacancy (2−, spin 1), 3.37 eV for the Mo vacancy (4−, spin 1), 3.19 eV for the Mo vacancy (3−, spin 3/2), 4.91 eV for Se on Mo (4−), 3.99 eV for Se on Mo (3−, spin 1/2), 5.08 eV for interstitial Se (3−, spin 1/2), 1.79 eV for the Se vacancy (−, spin 1/2), 7.16 eV for Mo on Se (4−), 3.73 eV for Se on Mo (2−), 4.52 eV for interstitial Se (2−), 4.92 eV for Mo on Se (2−, spin 1), 3.96 eV for Se on Mo (−, spin 1/2), 4.74 eV for interstitial Se (−, spin 1/2) and 4.89 eV for Mo on Se (−, spin 1/2). Where a defect costs more at a greater charge, by these energies it never takes that charge with the Fermi level in the gap. Around the Se vacancy (3−, spin 1/2), its 3 nearest Mo (at first 2.53 Å away) move about 0.05 Å outwards.", "The Se vacancy (2+), interstitial Mo (5+), Se on Mo (4+), Mo on Se (4+) and Mo on Se (3+) are left out, since each doesn't hold that charge here, and takes electrons from the valence band or from distant atoms. Se on Mo (6−), Se on Mo (5−) and Mo on Se (3−) are left out, since each doesn't hold that charge here, and gives electrons to the conduction band or to distant atoms. Whether a defect holds a charge was tested only in PBEsol or r²SCAN, so a state that is left out might be held with the Fermi level between r²SCAN's band edge and HSE06's. Both limits lie beyond r²SCAN's own band edges, so such a state could pin the Fermi level sooner. A hole or an electron in a wide orbital that is made of a band's own states is taken to move with that band's edge from r²SCAN to HSE06. The formation energies above include that change, which is 0.22 eV for the Se vacancy (+, spin 1/2), 0.22 eV for Se on Mo (2+, spin 1), 0.22 eV for Se on Mo (+, spin 1/2), 0.43 eV for Se on Mo (3+, spin 1/2), 0.20 eV for the Se vacancy (3−, spin 1/2), 0.20 eV for interstitial Se (3−, spin 1/2), 0.40 eV for Se on Mo (4−), 0.20 eV for Mo on Se (2−, spin 1) and 1.19 eV for Mo on Se (4−). Far inside a band, a charge state that wasn't calculated can form first. So may one that the defect doesn't hold at the band's edge. Such a limit can therefore be too hopeful, by up to about 1 eV.", "The remaining notes are on the crystal's structure and ground state.", "At its size, the gap in r²SCAN+rVV10 is typically 20 to 40% too narrow, by our tests, and can be under half the real one."]}, "run_times": {"this_property": ["Our DFT code, r²SCAN single point, 2 runs (3 atoms): 2 s (196 k-points) and 3 s (722 k-points) on 4 vCPUs (AMD EPYC).", "Our DFT code, r²SCAN single point with band energies, 4 runs (3 atoms): from 3 s (196 k-points, bands at 19 k-points) to 4 s (432 k-points, bands at 4 k-points) on 4 vCPUs (AMD EPYC), summing to 14 s.", "Our DFT code, HSE06 single point with band energies (3 atoms, 256 k-points, bands at 4 k-points): 20 s on 16 vCPUs (AMD EPYC).", "Our DFT code, r²SCAN DFPT Γ-point phonons, permittivity and Born charges with their ground state (3 atoms, 256 k-points, 256-point k-mesh for the density and further k-points of its own for the field's response): 13 s on 4 vCPUs (AMD EPYC).", "pydefect, finite-size charge corrections, 116 runs: 2 to 4 s each on 4 vCPUs, summing to 5.4 min.", "Its runs, timed or not, include those on the perfect crystal, and any on an element, but not those behind its hull of competing phases."]}}